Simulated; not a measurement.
{"formula": "ZrGeTe4", "space_group": "Cmc2_1", "property": "point defect", "of": {"defect": "Ge vacancy"}, "method": {"name": "r²SCAN+rVV10 supercell at one k-point, searched from several starting structures in PBEsol, corrected for its size, and set against HSE06's band edges", "program": "VASP 6.6.1, with our DFT code for the band edges and the permittivity, and pydefect 0.10.1 for the correction"}, "notes": ["Charges from +2 to −4 were calculated, in a supercell of 48 atoms whose images lie 10.1 Å apart. There, at one mean-value k-point, away from Γ, VASP relaxed 32 defect structures with PBEsol, and then, with r²SCAN+rVV10, the best at each charge that the defect held. A relaxation stops, often at its first step in the second functional, once it is predicted to gain under 4 meV more in the first or 8 meV in the second, and that gain is counted. One that runs out of steps may have up to 50 meV left. The size correction (after Kumagai and Oba) uses a static permittivity of 11 to 21 by axis."], "caution": "Some of these results are doubtful; see the notes after them.", "structure": {"cell": {"a": 4.007, "b": 16.194, "c": 11.078}, "sites": [["Zr", "4a", 0, 0.1529, 0], ["Ge", "4a", 0, 0.2716, 0.1911], ["Te", "4a", 0, 0.1208, 0.7264], ["Te", "4a", 0, 0.2217, 0.4233], ["Te", "4a", 0, 0.3994, 0.6859], ["Te", "4a", 0, 0.4815, 0.4698]], "relaxed_in": "r²SCAN+rVV10", "starting_structure": "a measured one from the Crystallography Open Database"}, "values": {"host_band_gap_eV": 0.75, "stable_charges": [0, -1, -2], "transition_levels": [{"charges": "0/-1", "above_valence_band_eV": 0.49, "below_conduction_band_eV": 0.25}, {"charges": "-1/-2", "above_valence_band_eV": 0.59, "below_conduction_band_eV": 0.16}], "formation_energy_with_fermi_level_at_valence_band_top_eV": {"+2": 1.3, "+1": 1.48, "0": 1.19, "-1": 1.69, "-2": 2.27}, "formation_energy_with_fermi_level_in_mid_gap_eV": 1.19, "growth_for_these_energies": {"favours_the_defect": "most", "chemical_potentials_from_elements_at_0_K_eV": {"Ge": -0.23}, "in_equilibrium_with": ["solid ZrTe₃ from the Materials Project", "solid ZrTe₅ from the Materials Project"]}, "opposite_growth": {"chemical_potentials_from_elements_at_0_K_eV": {"Ge": 0.0}, "in_equilibrium_with": ["elemental Ge"], "adds_to_formation_energy_eV": 0.23}, "unpaired_electrons": {"0": 0, "-1": 1, "-2": 0}, "capture_of_a_carrier": {"charge_before": -1, "captures": "hole", "zero_phonon_line_eV": 0.49, "relaxation_energy_eV": 0.34, "mean_phonon_energy_meV": 8, "huang_rhys_factor": 44.3, "classical_barrier_to_nonradiative_capture_eV": 0.02, "emission_peak_if_radiative_eV": null, "emission_width_at_300_K_eV": null}}, "ground_state": {"method": "r²SCAN+rVV10", "program": "our DFT code", "energy_above_hull_meV_per_atom": 0, "magnetic_order": "none"}, "notes_on_the_results": {"notes": ["Aligned by the mean electrostatic potential, HSE06's valence-band top lies 0.15 eV below r²SCAN+rVV10's, and its conduction-band bottom 0.15 eV above r²SCAN+rVV10's, whose gap is 0.45 eV with the supercell's settings. These values leave out spin–orbit coupling, which narrows the ground state's gap by 0.09 eV. Unless it is said below, a deep level stays put while those edges move, so its depth changes by that edge's shift.", "No positive state was found to be stable in the gap (though the crossing (+2/0) lies only 0.06 eV inside the valence band).", "At a charge of −2, its 3 nearest Te (at first 2.69 Å away) move by up to 0.2 Å outwards, and its nearest Zr (at first 2.86 Å away) moves about 0.15 Å outwards, and 4 atoms have between them formed 2 Te–Te bonds of 3.07 to 3.11 Å. At a charge of −1, with one unpaired electron and 69% of the atoms' spin on two Te, its 3 nearest Te (at first 2.69 Å away) move by up to 0.3 Å outwards and 0.3 Å inwards, and its nearest Zr (at first 2.86 Å away) moves about 0.2 Å outwards, and two Te have formed a bond of 2.96 Å. At a charge of 0, its 3 nearest Te (at first 2.69 Å away) move by up to 0.4 Å outwards and 0.5 Å inwards, and its nearest Zr (at first 2.86 Å away) moves about 0.25 Å outwards, and 4 atoms have between them formed 2 Te–Te bonds of 2.82 to 2.95 Å.", "At a charge of +2 it or the atoms near it can rearrange, but the best such structure that was found misses being stable by 0.11 eV where it comes nearest: one Te atom nearby moves 2.2 Å, into the empty site, and then has 3 Te at 2.83 to 3.44 Å and 1 Zr at 3.11 Å.", "At a charge of −1 the defect can capture a hole from the valence-band top, which frees 0.49 eV. The atoms then move, by 6.1 amu^½ Å in mass-weighted distance, and give 0.34 eV to phonons, so the emission peaks at 0.15 eV. By the forces that set off that motion, the phonons' mean energy is 8 meV, and so the Huang–Rhys factor is 44. That makes the band 0.12 eV wide at half its height in the cold, and 0.31 eV at 300 K. The two states' parabolas cross 0.02 eV up, which is the classical barrier to capture without light. Any error in HSE06's gap passes into these energies. Stiff modes rule the phonons' mean energy, so the Huang–Rhys factor is a lower bound. By these energies so much of what the capture frees goes to phonons that it would hardly give light, so its peak and width are only for information. In our tests in GaN, this method's emission peaks were 0.15 to 0.9 eV too low.", "At the higher charges, the vacancy's holes can bond the anions around it in many ways. So further starting structures brought those anions together, or moved one towards the empty site. The most promising new structures, if any, were also relaxed in r²SCAN+rVV10, and count where it finds them clearly lower. A still lower one isn't ruled out. That near the conduction-band bottom, and at so high a charge, (−1/−2) may not lie in the gap at all, given the error of the correction for the cell's size.", "The charge −1 is stable by only 0.05 eV, which is within this method's error, so it may not be stable at all. Only the nearest neighbours are listed, so longer bonds may be left out.", "The remaining notes are on the crystal's structure and ground state.", "In r²SCAN+rVV10, a gap as narrow as this crystal's is often half the real one, or less."], "on_the_method": {"known_error": "This sort of defect wasn't checked systematically, but donors' levels deeper than 0.1 eV were 0.4 eV from measured ones on average, and anion vacancies' 0.6 eV; formation energies were 0.5 eV off for Schottky and Frenkel pairs, nearly all in halides, and a like calculation of neutral oxygen vacancies was 0.8 eV off."}}, "run_times": {"this_property": ["Our DFT code, r²SCAN single point, 2 runs (12 atoms): 9 s (24 k-points) and 18 s (120 k-points) on 4 vCPUs (AMD EPYC).", "Our DFT code, r²SCAN single point with band energies (12 atoms, 81 k-points, bands at 100 k-points): 24 s on 16 vCPUs (AMD EPYC).", "Our DFT code, r²SCAN single point with band energies (12 atoms, 81 k-points, bands at 18 k-points): 30 s on 4 vCPUs (AMD EPYC).", "Our DFT code, HSE06 single point with band energies (12 atoms, 81 k-points, bands at 4 k-points): 2.9 min on 32 vCPUs (AMD EPYC).", "Our DFT code, r²SCAN single point with band energies (12 atoms, 81 k-points, bands at 4 k-points): 23 s on 4 vCPUs (AMD EPYC).", "Our DFT code, r²SCAN DFPT Γ-point phonons, permittivity and Born charges with their ground state (12 atoms, 120 k-points, further k-points of its own for the field's response): 3.2 min on 16 vCPUs (AMD EPYC).", "pydefect, finite-size charge corrections, 31 runs: 2 to 3 s each on 4 vCPUs, summing to 66 s.", "Its runs, timed or not, include those on the perfect crystal, and any on an element, but not those behind its hull of competing phases."]}}